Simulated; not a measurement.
{"formula": "NaBa3TaO6", "space_group": "R-3c", "property": "point defect", "of": {"defect": "Ba vacancy"}, "method": {"name": "HSE06 supercell at one k-point, with the atoms held where r²SCAN left them after a search in PBEsol, and corrected for its size", "program": "VASP 6.6.1, with our DFT code for the band gap and the permittivities, and pydefect 0.10.1 for the correction", "known_error": "This sort of defect wasn't checked systematically, but donors' levels deeper than 0.1 eV were 0.3 eV from measured ones on average, and anion vacancies' 0.5 eV; it binds localised holes less deeply than our study in r²SCAN, by up to 2 eV in the widest gaps."}, "notes": ["Charges from +2 to −2 were calculated, in a supercell of 66 atoms whose images lie 10.3 Å apart. There, at one mean-value k-point, away from Γ, VASP relaxed 33 defect structures with PBEsol, and then, with r²SCAN, the best at each charge that the defect held. A relaxation stops, often at its first step in the second functional, once it is predicted to gain under 4 meV more in the first or 8 meV in the second, and that gain is counted. One that runs out of steps may have up to 50 meV left. The size correction (after Kumagai and Oba) uses a static permittivity of 15 to 22 by axis.", "Only the nearest neighbours are listed, so longer bonds may be left out.", "The remaining notes are on the crystal's structure and ground state.", "In a wide-gap oxide of Ti, V, Nb, Ta, Mo or W, the gap in r²SCAN is typically 0 to 15% below the measured edge of absorption, by our tests."], "caution": "Some of these results are doubtful; see the notes after them.", "values": {"host_band_gap_eV": 4.92, "stable_charges": null, "transition_levels": [{"charges": "+2/+1", "above_valence_band_eV": 0.12, "below_conduction_band_eV": 4.8}, {"charges": "+1/-2", "above_valence_band_eV": null, "below_conduction_band_eV": null}]}, "structure": {"cell": {"a": 10.296, "c": 11.936}, "sites": [["Na", "6a", 0, 0, 0.25], ["Ba", "18e", 0.3513, 0, 0.25], ["Ta", "6b", 0, 0, 0], ["O", "36f", 0.0202, 0.1683, 0.4021]], "relaxed_in": "r²SCAN", "starting_structure": "a calculated one from the Materials Project"}, "ground_state": {"method": "r²SCAN", "program": "our DFT code", "energy_above_hull_meV_per_atom": 0, "magnetic_order": "none"}, "notes_on_the_results": {"notes": ["VASP then ran HSE06 on five of the defect's structures and on the perfect cell, with the atoms held. Those are the states that were stable in r²SCAN or might become so, and the hybrid hasn't tested any other charge. The valence-band top is the perfect cell's highest level, moved by r²SCAN's step from its k-point to the true top, and the gap of 4.9 eV is HSE06's by our DFT code. These values leave out spin–orbit coupling, which hardly changes the ground state's gap.", "The study in r²SCAN has these doubts. The closed shell at a charge of 0 came out unstable beside a stable open one, from whose structure it wasn't started. So a lower form or spin of it may have been missed, and its energy and levels aren't settled. By this method a hole also traps itself in the perfect crystal, by 0.68 eV, so no more than the rest of its depth binds it to the defect. The hybrid ran only on its structures, so a level beside a charge of 0 isn't settled here either.", "As the Fermi level rises through the gap, the defect's charge seems to go from +2 to +1, then −2. (+2/+1) lies 0.12 eV above the valence-band top and 4.80 eV below the conduction-band bottom. (+1/−2) isn't settled, and came out 1.03 eV above the valence-band top and 3.89 eV below the conduction-band bottom. It takes more than one electron at once (negative U), and there the charge 0 lies 0.15 eV higher and −1 lies 0.05 eV higher.", "Counting from the valence-band top, the study from r²SCAN's energies, in the same gap, has (+1/−1) unsettled at 0.79 eV; (−1/−2) at 1.30 eV. That study's energy at a charge of −1 isn't plain r²SCAN's, whose self-interaction tends to spread a carrier. The trapped hole's energy is taken from its orbital, as calculated in the same structure without that carrier. Not all of that study's levels are settled.", "At a charge of −2, its 8 nearest O (at first 2.70 to 3.00 Å away) move about 0.15 Å outwards. At a charge of +1, with one unpaired electron and 93% of the atoms' spin on two O, one O atom nearby moves 2.2 Å, and then has 1 O at 1.37 Å. At a charge of +2, one O atom nearby moves 2.2 Å, and then has 1 O at 1.51 Å, and 4 atoms have between them formed 2 O–O bonds of 1.51 Å.", "At a charge of +1, HSE06 leaves a force of 1.6 eV/Å, net of any in the perfect cell, on an atom, so that state might gain up to some tenths of an eV by relaxing. With self-interaction taken out, the study in r²SCAN traps a hole 1.30 eV from the valence-band top, at a charge of −1. Methods can differ by half an eV or more on such a carrier, even on one structure.", "At a charge of 0 or above, the vacancy's holes can bond the anions around it in many ways. So further starting structures brought those anions together, or moved one towards the empty site. The most promising new structures, if any, were also relaxed in r²SCAN, and count where it finds them clearly lower. A still lower one isn't ruled out. That near the valence-band top, and at so high a charge, (+2/+1) may not lie in the gap at all, given the error of the correction for the cell's size.", "In the study in r²SCAN, the last hole at a charge of +2 is bound hardly more deeply, if at all, than one that traps itself in the perfect crystal, which gains 0.68 eV with its self-interaction avoided. So it may belong or pass to the host, and that charge may not be stable. In such a compound of Ta, HSE06's gap may be too wide as well as too narrow, and the levels' depths err with it."]}, "run_times": {"this_property": ["Our DFT code, r²SCAN single point (22 atoms, 32 k-points): 14 s on 4 vCPUs (Intel Xeon).", "Our DFT code, HSE06 single point with band energies (22 atoms, 3×3×3 k-mesh, bands at 1 k-point): 92 s on 16 vCPUs (Intel Xeon).", "Our DFT code, r²SCAN single point with band energies (22 atoms, 54 k-points, bands at 4 k-points): 16 s on 4 vCPUs (Intel Xeon).", "Our DFT code, r²SCAN DFPT Γ-point phonons, permittivity and Born charges with their ground state (22 atoms, 32 k-points, further k-points of its own for the field's response): 48 s on 16 vCPUs (AMD EPYC).", "pydefect, finite-size charge corrections, 37 runs: 1 to 7 s each on 4 vCPUs, summing to 98 s.", "Its runs, timed or not, include those on the perfect crystal, and the semilocal search for the defect's structures."]}}